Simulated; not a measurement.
{"formula": "AgRe2O8", "space_group": "P-1", "property": "relaxed structure and formation energy", "method": {"name": "r²SCAN+rVV10", "program": "our DFT code", "known_error": "On layered crystals in our tests, it missed measured formation enthalpies by 0.08 eV per atom and volumes by 1.9% on average. Its competing phases and elements may have used any of our builds. Put on one zero, their energies agreed within 0.13 meV per atom in nine of ten, but about one magnetic run in fifty ended in another state."}, "notes": ["A learned potential took the relaxation's first steps, and DFT finished it. No distortion of lower symmetry was looked for, except any that an order of spins or orbitals brings, so the crystal may be unstable against one.", "The values with spin–orbit coupling rest on a further run, with no atom moved and the spins started along c. All the others leave it out. In our tests on six compounds, our DFT code and VASP differed by 0.01 eV per atom on average in the coupling's effect on the formation energy.", "The hull is built from a list of measured and predicted phases of these elements, in the same method. Most of those were relaxed by a learned potential and then loosely by DFT, which in a few left the potential's cell as it was.", "In our tests the cohesive energies of 22 transition metals missed by 0.4 eV per atom on average, and a compound carries its elements' errors in proportion.", "A label such as O1 counts that element's sites, in the structure's order.", "The formation energy is relative to fcc Ag, hcp Re and O₂ molecules.", "Our list of phases has no other structure of this formula, so none was compared.", "Without a U, the gap in r²SCAN+rVV10 of a compound with moments on an open d shell can be several times too narrow.", "r²SCAN+rVV10 can choose the wrong magnetic order, or give one to a crystal that really has none."], "caution": "Some of these results are doubtful; see the notes after them.", "structure": {"cell": {"a": 5.206, "b": 5.287, "c": 7.301, "alpha": 93.55, "beta": 91.26, "gamma": 115.86}, "sites": [["Ag", "1a", 0, 0, 0], ["Re", "2i", 0.3276, 0.6652, 0.2631], ["O", "2i", 0.0403, 0.3517, 0.174], ["O", "2i", 0.3042, 0.957, 0.1764], ["O", "2i", 0.3236, 0.6893, 0.4963], ["O", "2i", 0.3551, 0.3325, 0.7996]], "relaxed_in": "r²SCAN+rVV10", "before_relaxation": {"source": "a calculated one, made by putting other elements into a structure from the Materials Project or the Crystallography Open Database and relaxing it with the learned potential PET-OMat", "space_group": "P-3", "cell": {"a": 5.68, "c": 7.574}, "sites": [["Ag", "1a", 0, 0, 0], ["Re", "2d", "1/3", "2/3", 0.2521], ["O", "2d", "1/3", "2/3", 0.4804], ["O", "6g", 0.0645, 0.3537, 0.1753]]}}, "values": {"formation_energy_eV_per_atom": -1.395, "energy_above_hull_meV_per_atom": 59, "cohesive_energy_eV_per_atom": 5.21, "band_gap_eV": 0.78, "gap_is_direct": false, "least_direct_gap_eV": 0.96, "density_g_per_cm3": 5.6, "volume_Å3_per_atom": 16.39, "magnetic_order": "ferromagnetic", "kind_of_order_is_decided_in_this_method": false, "net_moment_μB_per_formula_unit": 1.0, "formation_energy_with_spin_orbit_eV_per_atom": -1.383, "band_gap_with_spin_orbit_eV": 0.77, "dimensions_of_bonding": 2, "is_polar": false, "nearest_neighbours_Å": {"Re–O": 1.7, "Ag–O": 2.11}, "neighbours": {"Ag": "6 O (2 at 2.11, 2 at 2.12 and 2 at 2.50 Å) [AgO₆ octahedron, uneven bonds, angles 84 to 96°]", "Re": "4 O (1 at 1.70, 1 at 1.72 and 2 at 1.75 Å) [ReO₄ tetrahedron]", "O1": "1 Re at 1.75 Å and 1 Ag at 2.11 Å (Re–O–Ag 135°)", "O2": "1 Re at 1.75 Å and 1 Ag at 2.12 Å (Re–O–Ag 133°)", "O3": "1 Re at 1.70 Å", "O4": "1 Re at 1.72 Å and 1 Ag at 2.50 Å (Re–O–Ag 127°)"}, "shortest_distances_of_other_pairs_Å": {"Ag–Re": 3.56}, "lowest_mixture_of_other_formulas": [{"formula": "AgReO4", "space_group": "I4_1/a", "share_of_atoms": 0.545, "formation_energy_eV_per_atom": -1.425, "structure_is_from": "the Materials Project"}, {"formula": "Re2O7", "space_group": "P2_12_12_1", "share_of_atoms": 0.409, "formation_energy_eV_per_atom": -1.647, "structure_is_from": "the Materials Project"}, {"formula": "O2", "space_group": "C2/m", "share_of_atoms": 0.045, "formation_energy_eV_per_atom": -0.068, "structure_is_from": "the Materials Project"}], "energy_above_that_mixture_meV_per_atom": 59}, "notes_on_the_results": {"notes": ["The crystal's relaxation began in space group P-3 with 11 atoms in the primitive cell, and didn't keep that symmetry.", "Through its 6 O, Ag shares corners with 6 Re. Through its 4 O, Re shares corners with 3 Ag.", "The strongest bonds, judged by their lengths, form layers, and the shortest contact between those is O–O at 2.98 Å.", "The magnetic order is undecided, since the lowest states are too close to rank with confidence.", "The starting structure's symmetry leaves electrons in a partly filled degenerate level, so strains that split it were tried too, and led to this state.", "The band gap runs from the top of the valence bands at the zone-boundary point k = (0.5, −0.5, 0.5) in the majority spin to the bottom of the conduction bands at a point near k = (0.16, 0.08, −0.01) in the other. The least direct gap within one spin lies at the zone-boundary point k = (0.5, 0, −0.5). Here k is in the reciprocal axes of the conventional cell."]}, "run_times": {"relaxation_and_ground_state": ["Our DFT code, r²SCAN+rVV10 single point, 2 runs (11 atoms): 6 s (72 k-points, spin-polarised) and 9 s (192 k-points, light settings) on 4 vCPUs.", "Our DFT code, r²SCAN+rVV10 single point, 28 runs (spin-polarised): from 4 s (11 atoms, 192 k-points, light settings) to 49 s (22 atoms, 112 k-points) on 16 vCPUs, summing to 5.8 min.", "Our DFT code, r²SCAN+rVV10 relaxation, 4 runs (11 atoms, spin-polarised): from 12 s (120 k-points, 2 steps) to 55 s (245 k-points, 13 steps) on 16 vCPUs, summing to 99 s.", "Our DFT code, r²SCAN+rVV10 single point with band energies, 4 runs (11 atoms, spin-polarised): from 11 s (75 k-points, bands at 22 k-points) to 34 s (245 k-points, bands at 368 k-points) on 16 vCPUs (Intel Xeon), summing to 87 s.", "Our DFT code, r²SCAN+rVV10+SOC single point with band energies (11 atoms, 75 k-points, bands at 22 k-points): 24 s on 16 vCPUs (Intel Xeon).", "Together these used 2.5 vCPU-hours."]}}